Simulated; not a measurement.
{"formula": "BAs", "space_group": "F-43m", "property": "barrier to an ion's migration", "of": {"ion": "B", "charge": 3, "mechanism": "vacancy", "path": "the easiest"}, "method": {"name": "r²SCAN in a supercell, on paths from nudged elastic bands in the learned potential PET-MAD", "program": "The DFT code, with UPET 0.3.1 and ASE 3.30 for the paths"}, "notes": ["The barrier is the least energy, above the lowest form of one isolated vacancy, at which the hops that were found join into an endless path. The energy to make the vacancy, its binding to other defects, and zero-point motion are left out.", "The potential's own values and the size corrections come from structures that the learned potential PET-MAD relaxed and DFT didn't. The potential was trained on r²SCAN, and has no notion of charge.", "Each energy has its own size correction, for the strain between the defect and its periodic copies, which the potential finds in a cell of 324 atoms. By a sum over point charges, the charge's interaction with its copies makes the barrier too high by about 2.1 eV divided by the static permittivity, which wasn't calculated.", "Fixed settings of the search for hops, unless a run says otherwise: BFGS relaxes the defect's forms to 0.015 eV/Å or for 150 steps, whichever comes first. A band starts with 5 to 9 images between its ends, and has springs of 1 eV/Å² and the improved tangent. FIRE moves it to 0.3 eV/Å or for 25 steps, and then, with its top image climbing and looser limits for the others, to 0.04 eV/Å or for 80 steps. A band that passes a resting place is split there. A top image that hasn't settled is then moved on its own, by BFGS. A hop is given up if its ends relax to other places, if over 0.12 eV/Å is left on its top image, or if an atom jumps over 2.2 Å between images. In a larger cell BFGS relaxes each form and saddle to 0.01 eV/Å or for 110 steps, with a saddle kept from moving along its band. Any band still running 120 minutes into the search is stopped, and so is any relaxation at 180 minutes.", "Fixed settings of DFT's correction of a hop: it takes up to 10 quasi-Newton steps, which start from the potential's force constants and move no atom over 0.2 Å. They end once the next is predicted to change the energy by under 0.02 eV, or 0.06 after the last that is allowed, and that change is added. A saddle whose first forces reach 0.15 eV/Å (rms) is also tested by a step off it.", "The remaining notes are on the crystal's structure and ground state.", "The gap in r²SCAN is typically 20 to 30% too narrow, by our tests."], "caution": "Some of these results are doubtful; see the notes after them.", "structure": {"cell": {"a": 4.784}, "sites": [["B", "4a", 0, 0, 0], ["As", "4c", 0.25, 0.25, 0.25]], "relaxed_in": "r²SCAN", "starting_structure": "a measured one from the Crystallography Open Database"}, "values": {"barrier_eV": 3.46, "path_crosses_the_crystal": "in all three directions", "hops_calculated_in_DFT": [{"between": "two B sites", "length_Å": 3.38, "direction": "along ⟨110⟩", "saddle_above_the_lowest_form_eV": 3.46}], "neighbours_of_the_moving_ion": {"at_the_limiting_saddle": "1 As at 1.96 Å, 4 more As at 2.32 to 2.45 Å and 2 B at 2.79 Å", "nearest_other_atom_there": "As at 3.24 Å", "nearest_As_there_had_they_not_moved": "1.61 Å", "nearest_As_when_it_is_on_its_lattice_site": "4 at 2.07 Å"}, "size_correction_in_the_barrier_eV": -0.01, "by_the_learned_potential_alone": {"barrier_eV": 3.4, "energies_along_the_limiting_hop_without_size_correction_eV": [0.0, 0.54, 1.72, 2.79, 3.41, 3.05, 2.24, 0.77, 0.0], "limiting_hop_bows_by_Å": 0.5}}, "ground_state": {"method": "r²SCAN", "program": "dft", "energy_above_hull_meV_per_atom": 19, "magnetic_order": "none"}, "notes_on_the_results": {"notes": ["The supercell has 54 atoms and repeats every 10.1 Å, with the crystal's lattice held. The vacancy is made by removing B³⁺, against a uniform background charge, so no polaron goes with it. B has covalent bonds here, so a real vacancy may take a lower charge.", "On the potential's vacancy and saddle, r²SCAN found forces of 0.72 eV/Å (rms). Relaxing them in r²SCAN moved atoms by up to 0.37 Å. That took 3 steps for the vacancy and 4 steps for the saddle.", "The potential's own barrier is rough, as any over 3 eV is, since a potential learns few cells that are so squeezed.", "In the supercell the potential has 3.41 eV for the saddle that limits its own easiest path, and on the same structures, with no atom moved, a second potential, PET-OMat, has 3.04 eV.", "The search follows a limited number of forms and hops, and can miss a lower path. Of 2 candidate hops, 1 was followed to a saddle."]}, "run_times": {"this_property": ["The learned potential PET-MAD, relaxations and nudged elastic bands for a vacancy's hops (53 atoms, at least 1 path, minima and saddles relaxed again with 323 atoms): 77 s on 16 vCPUs (Intel Xeon).", "The learned potential PET-MAD, finite-difference Hessian to precondition DFT's steps, 2 runs (53 atoms): 32 to 33 s each on 4 vCPUs (Intel Xeon).", "r²SCAN single point, 10 runs (53 atoms, 1 k-point, charged cell): 11 to 26 s each on 4 vCPUs, summing to 2.4 min.", "Together these used 35 vCPU-minutes."]}}